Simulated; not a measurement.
{"subject": "A step of wet etching: the Si–O bond of Si(OSi(OH)₃)F₂–OSi(OH)₃, attacked in water by water, helped by H₃PO₄, with 3 further water molecules", "context": "The cluster is a free molecule that stands for one site of SiO₂, with no lattice to hold it. The etchant is met in hot phosphoric acid. Clusters and etchants are crossed systematically, so this needn't be a workable etch, and one step's rate isn't a film's etch rate.", "cluster_smiles": "O[Si](O)(O)O[Si:1](F)(F)[O:2][Si](O)(O)O", "etchant_smiles": "[OH2:3].OP(O)(O)=O", "numbered_atoms": "1 is the centre, 2 leaves it, and 3 or an atom like it attacks. Protons on N, O, S and halogens are free to move, so the names are of the starting forms.", "total_charge": 0, "method": {"search": "A learned potential (OrbMol-v2), with a correction for the solvent that we fitted to DFT, searched at random for the complexes, intermediates and saddles, with protons passing directly or by way of the other molecules. It kept only paths on which the named etchant breaks the named bond, though a water may bind the centre too, and which leave the cluster's other bonds whole. So an attack by another of the molecules, on another bond or on a capping group may be faster. Most of that search ran on a quicker network that we taught to copy the potential, which then refined the lowest. All structures are closed shells, so no path by way of radicals, or of the solid's own electrons and holes, was searched.", "structures_and_vibrations": "B3LYP-D4 in PySCF, in a C-PCM continuum of water with SMD's radii (but at least 2 Å for metals), then converged the lowest candidates, followed each saddle downhill to both its ends by relaxations in short steps, and gave the vibrations, by differences of its forces. Its basis is def2-SVP on H to F, and def2-TZVP on heavier atoms without the main groups' f functions, with diffuse functions on N, chalcogens and halogens. Every structure, vibration and energy here is from DFT or beyond. ", "energies": "Final energies are single points by PySCF, in the def2-TZVPD basis with density fitting, in SMD's continuum of water at 25 °C, with SMD18's radii for Br and I and at least 2 Å for each metal. Elements past Kr have def2's scalar-relativistic core potentials, and there is no other relativity, no spin–orbit coupling and no counterpoise correction. The second continuum is C-PCM, with 1.2 times the van der Waals radii (1.32 Å for H, and at least 2.4 Å for metals) and no surface tensions. The values in a vacuum are on the same structures. There most ions with two or more negative charges don't bind their last electrons, which only the basis holds in. CCSD(T) is a composite estimate of its basis limit in a vacuum, with ωB97M-V's solvation energy added: Hartree–Fock in quadruple zeta, MP2's correlation extrapolated from triple and quadruple zeta (both by PySCF), and Psi4's DLPNO-CCSD(T) less its local MP2 in triple zeta, with its normal cut-offs, but for a tight one on pairs and looser ones on triples. The bases are jun-cc-pV(n+d)Z for H, B to F and Al to Cl, cc-pwCVnZ for the d block, and aug-cc-pwCVnZ less its highest diffuse shell for the heavier p block, with core potentials from Cu on. The d block's outer cores and the heavier p block's d shells are correlated, and other cores are frozen. On 14 small reactions of ours, the local approximation was 0.014 eV (0.6% of their mean size) from canonical CCSD(T) on average, and at most 0.04 eV (3%), and bound every complex a little too weakly.", "charges_and_bond_orders": "Charges, Wiberg's bond orders (both in intrinsic atomic orbitals) and frontier levels are ωB97M-V's in SMD. Atoms are numbered by their lines in that point's own structure, and angles are in degrees.", "free_energies": "A free energy adds to each method's energy the zero-point and thermal terms of a rigid rotor and harmonic oscillator, with Grimme's free-rotor entropy for soft modes, at 1 mol/L. Each state is the lowest arrangement that was found for it, with no symmetry number or entropy of conformers, so values are for one bond. Changes of conformer and of hydrogen bonds, the moves of protons away from an intermediate's centre or within the reactants' and products' complexes, and a metal's uptake of water are all taken to be fast.", "barriers_and_rates": "The barrier is the largest rise in free energy along the path, from the separate reactants, their complex, or any intermediate that is reached before that rise's top. B3LYP-D4, with estimated thermal terms, judges which minima off the path are so reached. But where such a minimum seemed deep enough to raise the barrier, and its way in lay within about 30 kJ/mol of that top, ωB97M-V at 25 °C settles it for all methods. Every method's barrier is along the path that is lowest by ωB97M-V, which needn't be its own lowest. Rates are Eyring's, with no tunnelling or recrossing. The continuum is that of pure water at 25 °C at every temperature, which is a rough stand-in for a hot or concentrated bath, and its own entropy is counted in the energy. Bringing molecules together costs a gas's entropy here, so a barrier from the separate reactants probably grows too fast with temperature, by roughly 15 kJ/mol in 100 K, and these rates give no reliable activation energy."}, "known_errors": "These calculations missed their check against measurements, in every method. On 31 measured rates of molecules in water, ωB97M-V's barriers are 13 kJ/mol (17%) off on average, which is over a hundredfold in rate. It orders 49 of 53 clearly different pairs of molecules' rates rightly, but its differences are about as far off as the measured ones are large. Against 19 etch rates of Si, Ge and their compounds, each taken as one site's barrier, it's 27 kJ/mol (30%) off, and orders only 16 of 21 clear pairs rightly, so it doesn't predict selectivities. Its 22 activation energies are 30 kJ/mol (51%) too low on average. No molecule tested an oxidation, fluoride's attack on Si, or any bond of Si or Ge but Si–O, and nothing tested HfO₂, ZrO₂, a low-k film or any III–V compound but AlN. For Si–O bonds, ωB97M-V's barriers are 13 kJ/mol (19%) too high on average for four methylsiloxanes with H₃O⁺ and OH⁻, but 30 (30%) too low against six etch rates of silica. Water's own path also runs in such a bath, so a barrier above water's doesn't mean that this etchant slows the step. In our own tests, three new searches in place of the one, with an earlier and less thorough way of following them up, moved 102 barriers by 4 kJ/mol (6%) on average, 13 of them by over 10, and by at most 26. Converging and vibrating the structures again in a triple-zeta basis on every atom moved 21 smaller cases' barriers by 1.2 kJ/mol (1.4%) on average, and by at most 4. The forces leave out the grid's response. Adding it, on a finer grid, moved 34 structures' free energies by 0.3 kJ/mol on average (0.4% of a typical barrier), and by at most 3.", "separate_reactants": {"about": "The zero of every level is the cluster alone at 1 mol/L, and the etchant together with its waters at 1 mol/L, each in the continuum.", "cluster": {"centre": "Si6", "centre's_charge": 2.1, "centre's_neighbours": [{"atoms": "Si6–O9", "group": "O(Si), which leaves", "length_ang": 1.601, "bond_order": 0.76, "charge": -1.02, "hydrogen_bonds_accepted": 0}, {"atoms": "Si6–O5", "group": "O(Si)", "length_ang": 1.601, "bond_order": 0.76, "charge": -1.02, "hydrogen_bonds_accepted": 0, "angle_from_the_leaving_atom": 112}, {"atoms": "Si6–F7", "group": "F", "length_ang": 1.59, "bond_order": 0.66, "charge": -0.57, "hydrogen_bonds_accepted": 0, "angle_from_the_leaving_atom": 110}, {"atoms": "Si6–F8", "group": "F", "length_ang": 1.59, "bond_order": 0.66, "charge": -0.57, "hydrogen_bonds_accepted": 0, "angle_from_the_leaving_atom": 110}], "highest_filled_eV": -11.694, "lowest_empty_eV": 0.412}, "etchant_with_its_waters": {"molecules": "H₃PO₄ + 4 H₂O", "highest_filled_eV": -11.133}}, "mechanism": "associative: the centre takes a new group, and the bond breaks afterwards", "lowest_path_found": [{"point": "the reactants' complex", "molecules": "Si₃H₆O₈F₂ + H₃PO₄ + 4 H₂O", "free_energy_at_25_C_kJ_per_mol": {"ωB97M-V": 1.2, "PBE0-D3(BJ)": -12.9, "r²SCAN-D4": -14.0, "LC-ωPBE-D3(BJ)": -2.4, "ωB97M-V in C-PCM": 0.9}, "energy_without_thermal_terms_by_ωB97M-V_kJ_per_mol": -71.4, "centre": "Si6", "centre's_charge": 2.1, "centre's_neighbours": [{"atoms": "Si6–O9", "group": "O(Si), which leaves", "length_ang": 1.588, "bond_order": 0.77, "charge": -1.02, "hydrogen_bonds_accepted": 0}, {"atoms": "Si6–O5", "group": "O(Si)", "length_ang": 1.597, "bond_order": 0.76, "charge": -1.02, "hydrogen_bonds_accepted": 0, "angle_from_the_leaving_atom": 114}, {"atoms": "Si6–F7", "group": "F", "length_ang": 1.593, "bond_order": 0.65, "charge": -0.57, "hydrogen_bonds_accepted": 0, "angle_from_the_leaving_atom": 109}, {"atoms": "Si6–F8", "group": "F", "length_ang": 1.593, "bond_order": 0.65, "charge": -0.57, "hydrogen_bonds_accepted": 0, "angle_from_the_leaving_atom": 110}]}, {"point": "saddle 1", "what": "Between the two ends of its descents, Si6–O22 forms.", "unstable_mode_per_cm": "182i", "that_mode_mostly_changes": ["Si6–O22"], "free_energy_at_25_C_kJ_per_mol": {"ωB97M-V": 39.8, "PBE0-D3(BJ)": 31.3, "r²SCAN-D4": 27.5, "LC-ωPBE-D3(BJ)": 36.3, "ωB97M-V in C-PCM": 45.1}, "energy_without_thermal_terms_by_ωB97M-V_kJ_per_mol": -40.0, "centre": "Si6", "centre's_charge": 2.03, "centre's_neighbours": [{"atoms": "Si6–O9", "group": "O(Si), which leaves", "length_ang": 1.616, "bond_order": 0.72, "charge": -1.01, "hydrogen_bonds_accepted": 0}, {"atoms": "Si6–O5", "group": "O(Si)", "length_ang": 1.607, "bond_order": 0.74, "charge": -1.01, "hydrogen_bonds_accepted": 0, "angle_from_the_leaving_atom": 120}, {"atoms": "Si6–F7", "group": "F", "length_ang": 1.602, "bond_order": 0.64, "charge": -0.57, "hydrogen_bonds_accepted": 0, "angle_from_the_leaving_atom": 117}, {"atoms": "Si6–F8", "group": "F", "length_ang": 1.64, "bond_order": 0.58, "charge": -0.6, "hydrogen_bonds_accepted": 0, "angle_from_the_leaving_atom": 100}, {"atoms": "Si6–O22", "group": "OH₂", "length_ang": 2.282, "bond_order": 0.22, "charge": -0.74, "hydrogen_bonds_accepted": 0, "angle_from_the_leaving_atom": 80}]}, {"point": "intermediate 1", "what": "an adduct", "molecules": "Si₃H₈O₉F₂ + H₂PO₄⁻ + H₃O⁺ + 2 H₂O", "free_energy_at_25_C_kJ_per_mol": {"ωB97M-V": 35.8, "PBE0-D3(BJ)": 26.9, "r²SCAN-D4": 22.4, "LC-ωPBE-D3(BJ)": 30.1, "ωB97M-V in C-PCM": 41.6}, "energy_without_thermal_terms_by_ωB97M-V_kJ_per_mol": -49.2, "centre": "Si6", "centre's_charge": 2.0, "centre's_neighbours": [{"atoms": "Si6–O9", "group": "O(Si), which leaves", "length_ang": 1.635, "bond_order": 0.69, "charge": -1.02, "hydrogen_bonds_accepted": 0}, {"atoms": "Si6–O5", "group": "O(Si)", "length_ang": 1.628, "bond_order": 0.7, "charge": -1.01, "hydrogen_bonds_accepted": 0, "angle_from_the_leaving_atom": 122}, {"atoms": "Si6–F7", "group": "F", "length_ang": 1.618, "bond_order": 0.62, "charge": -0.59, "hydrogen_bonds_accepted": 0, "angle_from_the_leaving_atom": 120}, {"atoms": "Si6–F8", "group": "F", "length_ang": 1.678, "bond_order": 0.54, "charge": -0.61, "hydrogen_bonds_accepted": 1, "angle_from_the_leaving_atom": 95}, {"atoms": "Si6–O22", "group": "OH₂", "length_ang": 1.951, "bond_order": 0.37, "charge": -0.7, "hydrogen_bonds_accepted": 0, "angle_from_the_leaving_atom": 84}]}, {"point": "saddle 2", "what": "Between the two ends of its descents, H35 moves from O20 to O18.", "unstable_mode_per_cm": "533i", "that_mode_mostly_changes": ["O18–H35", "O20–H35"], "free_energy_at_25_C_kJ_per_mol": {"ωB97M-V": 52.5, "PBE0-D3(BJ)": 43.3, "r²SCAN-D4": 36.8, "LC-ωPBE-D3(BJ)": 47.0, "ωB97M-V in C-PCM": 60.0}, "energy_without_thermal_terms_by_ωB97M-V_kJ_per_mol": -22.3, "centre": "Si6", "centre's_charge": 1.99, "centre's_neighbours": [{"atoms": "Si6–O9", "group": "O(Si), which leaves", "length_ang": 1.706, "bond_order": 0.59, "charge": -1.04, "hydrogen_bonds_accepted": 0}, {"atoms": "Si6–O5", "group": "O(Si)", "length_ang": 1.653, "bond_order": 0.66, "charge": -1.02, "hydrogen_bonds_accepted": 0, "angle_from_the_leaving_atom": 96}, {"atoms": "Si6–F7", "group": "F", "length_ang": 1.735, "bond_order": 0.47, "charge": -0.61, "hydrogen_bonds_accepted": 1, "angle_from_the_leaving_atom": 172}, {"atoms": "Si6–F8", "group": "F", "length_ang": 1.635, "bond_order": 0.61, "charge": -0.59, "hydrogen_bonds_accepted": 0, "angle_from_the_leaving_atom": 91}, {"atoms": "Si6–O20", "group": "OH₂", "length_ang": 1.717, "bond_order": 0.59, "charge": -0.77, "hydrogen_bonds_accepted": 0, "angle_from_the_leaving_atom": 90}], "other_changing_bonds": [{"atoms": "O18–H35", "length_ang": 1.225, "bond_order": 0.4}, {"atoms": "O20–H35", "length_ang": 1.183, "bond_order": 0.42}]}, {"point": "intermediate 2", "what": "an adduct", "molecules": "Si₃H₇O₉F₂⁻ + H₄PO₄⁺ + 3 H₂O", "free_energy_at_25_C_kJ_per_mol": {"ωB97M-V": 38.9, "PBE0-D3(BJ)": 32.3, "r²SCAN-D4": 25.6, "LC-ωPBE-D3(BJ)": 31.6, "ωB97M-V in C-PCM": 38.7}, "energy_without_thermal_terms_by_ωB97M-V_kJ_per_mol": -24.4, "centre": "Si6", "centre's_charge": 1.97, "centre's_neighbours": [{"atoms": "Si6–O9", "group": "O(Si), which leaves", "length_ang": 1.791, "bond_order": 0.49, "charge": -0.99, "hydrogen_bonds_accepted": 1}, {"atoms": "Si6–O5", "group": "O(Si)", "length_ang": 1.642, "bond_order": 0.67, "charge": -1.02, "hydrogen_bonds_accepted": 0, "angle_from_the_leaving_atom": 91}, {"atoms": "Si6–F7", "group": "F", "length_ang": 1.704, "bond_order": 0.52, "charge": -0.64, "hydrogen_bonds_accepted": 0, "angle_from_the_leaving_atom": 177}, {"atoms": "Si6–F8", "group": "F", "length_ang": 1.648, "bond_order": 0.58, "charge": -0.59, "hydrogen_bonds_accepted": 0, "angle_from_the_leaving_atom": 89}, {"atoms": "Si6–O22", "group": "OH", "length_ang": 1.678, "bond_order": 0.68, "charge": -0.87, "hydrogen_bonds_accepted": 1, "angle_from_the_leaving_atom": 89}]}, {"point": "saddle 3", "what": "Between the two ends of its descents, H31 moves from O15 to O9.", "unstable_mode_per_cm": "622i", "that_mode_mostly_changes": ["O9–H31", "O15–H31"], "free_energy_at_25_C_kJ_per_mol": {"ωB97M-V": 36.6, "PBE0-D3(BJ)": 29.0, "r²SCAN-D4": 21.9, "LC-ωPBE-D3(BJ)": 29.1, "ωB97M-V in C-PCM": 34.3}, "energy_without_thermal_terms_by_ωB97M-V_kJ_per_mol": -21.1, "note": "By ωB97M-V, with the thermal terms, it lies under a neighbouring minimum, and so is no barrier from that side.", "centre": "Si6", "centre's_charge": 1.98, "centre's_neighbours": [{"atoms": "Si6–O9", "group": "O(Si), which leaves", "length_ang": 1.847, "bond_order": 0.44, "charge": -0.93, "hydrogen_bonds_accepted": 1}, {"atoms": "Si6–O5", "group": "O(Si)", "length_ang": 1.633, "bond_order": 0.68, "charge": -1.02, "hydrogen_bonds_accepted": 0, "angle_from_the_leaving_atom": 90}, {"atoms": "Si6–F7", "group": "F", "length_ang": 1.69, "bond_order": 0.53, "charge": -0.64, "hydrogen_bonds_accepted": 0, "angle_from_the_leaving_atom": 176}, {"atoms": "Si6–F8", "group": "F", "length_ang": 1.64, "bond_order": 0.59, "charge": -0.59, "hydrogen_bonds_accepted": 0, "angle_from_the_leaving_atom": 87}, {"atoms": "Si6–O22", "group": "OH", "length_ang": 1.669, "bond_order": 0.7, "charge": -0.87, "hydrogen_bonds_accepted": 1, "angle_from_the_leaving_atom": 88}], "other_changing_bonds": [{"atoms": "O9–H31", "length_ang": 1.23, "bond_order": 0.38}, {"atoms": "O15–H31", "length_ang": 1.181, "bond_order": 0.44}]}, {"point": "intermediate 3", "what": "an adduct", "molecules": "Si₃H₈O₉F₂ + H₃PO₄ + 3 H₂O", "free_energy_at_25_C_kJ_per_mol": {"ωB97M-V": 37.8, "PBE0-D3(BJ)": 35.1, "r²SCAN-D4": 31.0, "LC-ωPBE-D3(BJ)": 34.1, "ωB97M-V in C-PCM": 37.7}, "energy_without_thermal_terms_by_ωB97M-V_kJ_per_mol": -32.9, "centre": "Si6", "centre's_charge": 2.0, "centre's_neighbours": [{"atoms": "Si6–O9", "group": "OH(Si), which leaves", "length_ang": 1.934, "bond_order": 0.36, "charge": -0.86, "hydrogen_bonds_accepted": 0}, {"atoms": "Si6–O5", "group": "O(Si)", "length_ang": 1.625, "bond_order": 0.7, "charge": -1.02, "hydrogen_bonds_accepted": 0, "angle_from_the_leaving_atom": 87}, {"atoms": "Si6–F7", "group": "F", "length_ang": 1.673, "bond_order": 0.55, "charge": -0.63, "hydrogen_bonds_accepted": 0, "angle_from_the_leaving_atom": 177}, {"atoms": "Si6–F8", "group": "F", "length_ang": 1.626, "bond_order": 0.61, "charge": -0.58, "hydrogen_bonds_accepted": 0, "angle_from_the_leaving_atom": 85}, {"atoms": "Si6–O22", "group": "OH", "length_ang": 1.659, "bond_order": 0.71, "charge": -0.87, "hydrogen_bonds_accepted": 1, "angle_from_the_leaving_atom": 86}]}, {"point": "saddle 4", "what": "Between the two ends of its descents, Si6–O9 breaks.", "unstable_mode_per_cm": "144i", "that_mode_mostly_changes": ["Si6–O9"], "free_energy_at_25_C_kJ_per_mol": {"ωB97M-V": 38.7, "PBE0-D3(BJ)": 38.0, "r²SCAN-D4": 33.1, "LC-ωPBE-D3(BJ)": 39.7, "ωB97M-V in C-PCM": 43.2}, "energy_without_thermal_terms_by_ωB97M-V_kJ_per_mol": -34.5, "centre": "Si6", "centre's_charge": 2.03, "centre's_neighbours": [{"atoms": "Si6–O9", "group": "OH(Si), which leaves", "length_ang": 2.239, "bond_order": 0.22, "charge": -0.87, "hydrogen_bonds_accepted": 0}, {"atoms": "Si6–O5", "group": "O(Si)", "length_ang": 1.607, "bond_order": 0.73, "charge": -1.02, "hydrogen_bonds_accepted": 0, "angle_from_the_leaving_atom": 83}, {"atoms": "Si6–F7", "group": "F", "length_ang": 1.639, "bond_order": 0.59, "charge": -0.61, "hydrogen_bonds_accepted": 0, "angle_from_the_leaving_atom": 176}, {"atoms": "Si6–F8", "group": "F", "length_ang": 1.605, "bond_order": 0.63, "charge": -0.57, "hydrogen_bonds_accepted": 0, "angle_from_the_leaving_atom": 80}, {"atoms": "Si6–O22", "group": "OH", "length_ang": 1.641, "bond_order": 0.73, "charge": -0.87, "hydrogen_bonds_accepted": 1, "angle_from_the_leaving_atom": 81}]}, {"point": "the products' complex", "molecules": "Si₂H₄O₅F₂ + SiH₄O₄ + H₃PO₄ + 3 H₂O", "free_energy_at_25_C_kJ_per_mol": {"ωB97M-V": 22.1, "PBE0-D3(BJ)": 12.4, "r²SCAN-D4": 9.0, "LC-ωPBE-D3(BJ)": 19.5, "ωB97M-V in C-PCM": 27.2}, "energy_without_thermal_terms_by_ωB97M-V_kJ_per_mol": -45.6, "centre": "Si6", "centre's_charge": 2.08, "centre's_neighbours": [{"atoms": "Si6–O9", "group": "OH(Si), which leaves", "length_ang": 4.318, "bond_order": 0, "charge": -0.93, "hydrogen_bonds_accepted": 0}, {"atoms": "Si6–O5", "group": "O(Si)", "length_ang": 1.584, "bond_order": 0.77, "charge": -1.02, "hydrogen_bonds_accepted": 0}, {"atoms": "Si6–F7", "group": "F", "length_ang": 1.599, "bond_order": 0.64, "charge": -0.58, "hydrogen_bonds_accepted": 0}, {"atoms": "Si6–F8", "group": "F", "length_ang": 1.596, "bond_order": 0.64, "charge": -0.57, "hydrogen_bonds_accepted": 0}, {"atoms": "Si6–O22", "group": "OH", "length_ang": 1.606, "bond_order": 0.79, "charge": -0.9, "hydrogen_bonds_accepted": 1}]}], "barrier": {"at_25_C_kJ_per_mol": {"ωB97M-V": 52.5, "PBE0-D3(BJ)": 56.1, "r²SCAN-D4": 50.8, "LC-ωPBE-D3(BJ)": 49.3, "ωB97M-V in C-PCM": 60.0}, "range_over_the_methods_kJ_per_mol": 10.7, "that_range_as_percent_of_ωB97M-V's_barrier": 20, "by_ωB97M-V_it_runs": "from the separate reactants to saddle 2", "its_parts_by_ωB97M-V_kJ_per_mol": {"energy_in_a_vacuum": -27.5, "the_continuum": 5.2, "zero_point_energy": 7.3, "thermal_enthalpy": -7.1, "minus_T_times_entropy": 74.6}, "the_same_rise_by_the_structures'_B3LYP-D4_kJ_per_mol": 26.8}, "rates": [{"celsius": 25, "barrier_by_ωB97M-V_kJ_per_mol": 52.5, "log10_of_the_rate_per_second_with_1_mol_per_L_of_etchant": {"ωB97M-V": 3.6, "PBE0-D3(BJ)": 3.0, "r²SCAN-D4": 3.9, "LC-ωPBE-D3(BJ)": 4.2, "ωB97M-V in C-PCM": 2.3}, "log10_of_the_dilute_rate_constant_from_the_separate_reactants_by_ωB97M-V_L_per_mol_s": 3.6}, {"celsius": 80, "barrier_by_ωB97M-V_kJ_per_mol": 66.2, "log10_of_the_rate_per_second_with_1_mol_per_L_of_etchant": {"ωB97M-V": 3.1, "PBE0-D3(BJ)": 4.4, "r²SCAN-D4": 5.1, "LC-ωPBE-D3(BJ)": 3.9, "ωB97M-V in C-PCM": 2.0}}, {"celsius": 160, "barrier_by_ωB97M-V_kJ_per_mol": 86.2, "log10_of_the_rate_per_second_with_1_mol_per_L_of_etchant": {"ωB97M-V": 2.6, "PBE0-D3(BJ)": 3.7, "r²SCAN-D4": 4.4, "LC-ωPBE-D3(BJ)": 3.2, "ωB97M-V in C-PCM": 1.7}}], "net_reaction": {"about": "That bond's reaction with the neutral reagent, between separate molecules in the continuum with no explicit water, each at 1 mol/L but for water, which is pure. Against eight measured equilibria, ωB97M-V's net reactions are 28 kJ/mol (109%) too favourable for the four in which HF replaces a borate's OH, and 6 (47%) off on average for the rest.", "smiles": "O + O[Si](O)(O)O[Si](F)(F)O[Si](O)(O)O >> O[Si](O)(O)O + O[Si](O)(O)O[Si](O)(F)F", "free_energy_at_25_C_kJ_per_mol": {"ωB97M-V": 4.5, "PBE0-D3(BJ)": 7.0, "r²SCAN-D4": 6.2, "LC-ωPBE-D3(BJ)": 6.0, "CCSD(T)": 5.0, "ωB97M-V in C-PCM": 6.7}, "energy_without_thermal_terms_by_ωB97M-V_kJ_per_mol": 34.1}, "other_saddles_or_held_points": {"about": "These are the structures' own B3LYP-D4 energies, with no thermal terms, above the reactants' complex. None is on the paths above.", "list": [{"between": ["the reactants' complex", "intermediate 2"], "is_a_saddle": true, "energy_kJ_per_mol": 63.2, "changing_bonds_ang": ["Si–O 1.88", "O–H 1.26", "O–H 1.17"]}, {"between": ["the products' complex", "intermediate 2"], "is_a_saddle": true, "energy_kJ_per_mol": 76.2, "changing_bonds_ang": ["Si–O 1.90", "O–H 1.22", "O–H 1.20"]}]}, "starts_in_the_search": 10339, "series": ["SiF–OSi(OH)₃, with F or OSi(OH)₃ on the centre, in which what changes is the number of OSi(OH)₃ groups on the centre", "Si(OSi(OH)₃)F₂–OSi(OH)₃ with each etchant"], "structures_ang": {"the separate cluster": ["O 1.713 0.472 -1.101", "Si 1.113 -1.050 -1.249", "O 2.067 -2.066 -2.074", "O -0.314 -1.092 -2.022", "O 0.940 -1.526 0.313", "Si 0.172 -1.284 1.698", "F -0.730 -2.546 2.050", "F 1.230 -1.191 2.881", "O -0.737 0.033 1.668", "Si -1.156 1.377 0.821", "O -2.109 2.353 1.693", "O 0.155 2.267 0.473", "O -1.874 0.751 -0.518", "H 1.961 0.957 -1.905", "H 2.995 -2.182 -1.819", "H -1.013 -0.510 -1.654", "H -2.981 2.052 1.988", "H 0.835 1.824 -0.079", "H -2.266 1.359 -1.166"], "the reactants' complex": ["O -0.897 -1.793 -0.255", "Si -1.805 -1.610 1.084", "O -2.543 -0.159 1.045", "O -2.919 -2.790 1.139", "O -0.837 -1.722 2.405", "Si 0.397 -1.182 3.262", "F -0.146 -0.534 4.612", "F 1.280 -2.423 3.730", "O 1.305 -0.122 2.504", "Si 2.193 0.658 1.379", "O 2.607 -0.423 0.233", "O 3.491 1.202 2.202", "O 1.371 1.923 0.773", "O 2.043 2.798 -1.851", "O -0.564 0.066 -2.098", "P -1.165 1.481 -1.708", "O -1.090 1.681 -0.221", "O -2.609 1.586 -2.281", "O -0.383 2.516 -2.557", "O 1.444 -2.893 -0.056", "O -4.407 0.330 -0.951", "O 2.262 0.088 -2.345", "H -0.013 -2.285 -0.184", "H -2.006 0.607 0.699", "H -3.537 -2.844 1.885", "H 2.520 -0.207 -0.739", "H 4.218 1.622 1.718", "H 0.437 1.805 0.442", "H 0.609 2.670 -2.285", "H 2.364 1.917 -2.145", "H -0.704 -0.657 -1.408", "H 1.296 -0.032 -2.459", "H -3.349 1.097 -1.759", "H 1.958 2.692 -0.879", "H 1.974 -2.086 0.142", "H -5.137 0.900 -0.664", "H -3.911 0.102 -0.132", "H 1.561 -3.478 0.708", "H 2.691 -0.502 -2.983"], "saddle 1": ["O -0.443 -2.373 -0.816", "Si -0.388 -1.318 -2.066", "O 1.123 -0.732 -2.235", "O -0.786 -2.157 -3.406", "O -1.447 -0.115 -1.806", "Si -2.276 1.044 -1.062", "F -2.991 2.106 -2.026", "F -3.633 0.214 -0.665", "O -1.828 1.558 0.402", "Si -1.730 1.325 2.004", "O -0.750 2.555 2.493", "O -3.174 1.315 2.748", "O -1.083 -0.130 2.346", "O 1.696 -2.459 0.676", "O 1.831 2.409 1.646", "P 2.090 1.068 0.836", "O 1.482 -0.102 1.578", "O 3.670 0.886 0.948", "O 1.684 1.241 -0.603", "O -2.325 -2.242 0.984", "O 3.314 -2.225 -1.305", "O -0.519 2.382 -1.636", "H -1.221 -2.349 -0.171", "H 1.382 0.018 -1.620", "H -0.717 -1.726 -4.271", "H -0.669 2.732 3.445", "H -3.798 2.044 2.615", "H -0.121 -0.219 2.102", "H 1.648 -1.509 1.085", "H 2.440 -2.417 -0.032", "H 0.891 2.549 1.933", "H -0.346 2.385 -2.591", "H 4.189 1.452 0.351", "H 0.844 -2.530 0.131", "H -3.134 -1.848 0.619", "H 2.663 -1.701 -1.825", "H 4.057 -1.623 -1.141", "H -1.940 -1.541 1.558", "H 0.314 2.034 -1.223"], "intermediate 1": ["O -0.419 -2.351 -0.880", "Si -0.338 -1.292 -2.135", "O 1.189 -0.746 -2.298", "O -0.656 -2.030 -3.555", "O -1.382 -0.089 -1.857", "Si -2.068 1.169 -1.085", "F -2.963 2.168 -1.990", "F -3.419 0.306 -0.589", "O -1.619 1.610 0.424", "Si -1.668 1.315 2.012", "O -0.687 2.496 2.618", "O -3.155 1.330 2.665", "O -1.092 -0.175 2.352", "O 1.687 -2.387 0.654", "O 1.777 2.507 1.532", "P 2.048 1.170 0.725", "O 1.465 -0.002 1.483", "O 3.639 1.081 0.688", "O 1.627 1.319 -0.715", "O -2.434 -2.124 0.788", "O 3.339 -2.243 -1.304", "O -0.585 2.305 -1.648", "H -1.220 -2.310 -0.268", "H 1.431 0.030 -1.716", "H -1.431 -2.608 -3.623", "H -0.615 2.597 3.580", "H -3.736 2.095 2.533", "H -0.139 -0.271 2.091", "H 1.639 -1.423 1.027", "H 2.444 -2.377 -0.041", "H 0.879 2.569 1.957", "H -0.454 2.374 -2.608", "H 4.054 0.913 1.552", "H 0.844 -2.472 0.096", "H -3.074 -1.546 0.336", "H 2.704 -1.719 -1.844", "H 4.095 -1.653 -1.152", "H -2.010 -1.537 1.451", "H 0.301 2.006 -1.258"], "saddle 2": ["O 2.919 0.116 -1.811", "Si 1.437 -0.375 -1.318", "O 1.510 -1.366 0.002", "O 0.742 -1.232 -2.508", "O 0.684 0.993 -0.917", "Si -0.637 1.714 -0.236", "F -1.512 1.617 -1.731", "F -0.762 3.337 -0.383", "O 0.025 1.875 1.328", "Si 1.277 1.664 2.298", "O 1.463 -0.001 2.362", "O 0.997 2.232 3.809", "O 2.652 2.404 1.878", "O -1.151 -1.021 2.315", "O -3.997 -2.306 -2.702", "P -2.862 -1.416 -2.056", "O -2.518 -0.353 -3.181", "O -3.406 -0.686 -0.833", "O -1.687 -2.319 -1.793", "O -1.874 0.705 0.397", "O -0.640 -2.784 0.470", "O 3.698 2.478 -0.569", "H 3.585 -0.533 -2.084", "H 1.591 -0.922 0.884", "H -0.122 -1.675 -2.325", "H 2.131 -0.357 2.969", "H 0.216 1.913 4.284", "H 3.015 2.389 0.949", "H -1.608 -1.199 3.152", "H -0.223 -0.782 2.541", "H -4.827 -1.842 -2.913", "H -2.091 0.454 -2.798", "H -0.999 -2.186 1.207", "H -1.669 0.217 1.239", "H -2.635 0.049 -0.227", "H 0.267 -2.379 0.275", "H -1.182 -2.627 -0.395", "H 3.530 1.642 -1.058", "H 4.663 2.557 -0.521"], "intermediate 2": ["O -1.537 -2.599 -3.346", "Si -0.485 -1.930 -2.291", "O -0.233 -2.965 -1.054", "O 0.950 -1.794 -3.085", "O -0.959 -0.495 -1.752", "Si -1.967 0.707 -1.268", "F -2.629 0.882 -2.828", "F -3.472 0.320 -0.720", "O -1.361 0.564 0.412", "Si -1.768 1.286 1.816", "O -0.678 2.406 2.262", "O -3.249 1.974 1.723", "O -1.695 0.189 3.046", "O 3.288 -2.346 -1.800", "O 0.623 -0.966 0.739", "P 2.041 -0.328 0.797", "O 3.074 -1.422 0.498", "O 2.301 0.248 2.199", "O 2.194 0.786 -0.265", "O 0.801 2.886 0.003", "O 0.784 -0.318 4.086", "O -1.448 2.302 -1.287", "H -2.474 -2.656 -3.107", "H 0.142 -2.550 -0.253", "H 1.032 -1.169 -3.822", "H -0.069 2.728 1.558", "H -3.917 1.536 1.173", "H -2.328 -0.545 3.069", "H 4.016 -1.911 -2.272", "H 2.470 -2.136 -2.316", "H -0.190 -0.338 0.576", "H -1.644 2.773 -2.112", "H 1.655 -0.021 2.998", "H 3.157 -1.803 -0.493", "H 1.642 1.657 -0.155", "H 0.857 -1.254 4.330", "H -0.145 -0.195 3.767", "H 1.227 3.720 -0.251", "H -0.003 2.776 -0.578"], "saddle 3": ["O -1.562 -2.699 -3.255", "Si -0.497 -1.956 -2.266", "O -0.214 -2.893 -0.963", "O 0.917 -1.848 -3.096", "O -0.984 -0.487 -1.823", "Si -1.976 0.712 -1.328", "F -2.674 0.916 -2.854", "F -3.447 0.326 -0.715", "O -1.314 0.532 0.387", "Si -1.740 1.265 1.804", "O -0.622 2.344 2.262", "O -3.190 1.994 1.643", "O -1.726 0.154 3.014", "O 3.298 -2.313 -1.830", "O 0.623 -0.866 0.705", "P 2.044 -0.307 0.809", "O 3.084 -1.404 0.503", "O 2.322 0.221 2.237", "O 2.293 0.845 -0.204", "O 0.806 2.920 0.015", "O 0.749 -0.412 4.102", "O -1.441 2.292 -1.294", "H -2.487 -2.785 -2.976", "H 0.162 -2.399 -0.203", "H 0.978 -1.269 -3.871", "H -0.033 2.701 1.556", "H -3.885 1.539 1.142", "H -2.390 -0.553 3.029", "H 4.001 -1.849 -2.312", "H 2.467 -2.137 -2.336", "H -0.315 -0.175 0.512", "H -1.656 2.804 -2.089", "H 1.670 -0.067 3.000", "H 3.161 -1.764 -0.479", "H 1.712 1.687 -0.122", "H 0.815 -1.355 4.321", "H -0.172 -0.280 3.773", "H 1.206 3.771 -0.220", "H 0.017 2.794 -0.576"], "intermediate 3": ["O -1.526 -2.619 -3.382", "Si -0.512 -1.875 -2.341", "O -0.256 -2.816 -1.040", "O 0.927 -1.712 -3.114", "O -1.057 -0.422 -1.895", "Si -2.102 0.736 -1.441", "F -2.789 0.946 -2.951", "F -3.529 0.296 -0.798", "O -1.408 0.529 0.353", "Si -1.786 1.263 1.818", "O -0.637 2.349 2.173", "O -3.218 2.010 1.640", "O -1.871 0.133 2.976", "O 3.281 -2.362 -1.854", "O 0.599 -0.965 0.717", "P 1.996 -0.415 0.808", "O 3.097 -1.470 0.518", "O 2.295 0.133 2.244", "O 2.273 0.747 -0.198", "O 0.755 2.842 -0.093", "O 0.539 -0.572 4.069", "O -1.592 2.310 -1.319", "H -2.462 -2.712 -3.149", "H 0.112 -2.317 -0.271", "H 1.001 -1.134 -3.888", "H -0.062 2.667 1.433", "H -4.002 1.495 1.393", "H -1.029 -0.166 3.399", "H 4.014 -1.933 -2.324", "H 2.467 -2.117 -2.356", "H -0.593 -0.095 0.423", "H -1.818 2.866 -2.081", "H 1.640 -0.143 2.960", "H 3.166 -1.824 -0.453", "H 1.666 1.563 -0.163", "H 0.687 -0.122 4.918", "H 0.606 -1.521 4.269", "H 1.177 3.681 -0.332", "H -0.046 2.746 -0.669"], "saddle 4": ["O -0.080 -2.586 -1.579", "Si -0.388 -1.339 -2.599", "O 0.938 -0.457 -2.941", "O -0.866 -1.907 -4.045", "O -1.530 -0.424 -1.883", "Si -2.324 0.936 -1.564", "F -3.062 1.209 -3.001", "F -3.669 0.762 -0.704", "O -1.440 0.632 0.471", "Si -1.583 1.527 1.857", "O -0.289 2.494 2.049", "O -2.920 2.449 1.704", "O -1.730 0.565 3.161", "O 2.560 -3.449 -1.384", "O 0.454 -1.184 0.676", "P 1.868 -0.681 0.705", "O 2.930 -1.808 0.550", "O 2.218 0.072 2.027", "O 2.177 0.329 -0.460", "O 0.978 2.600 -0.367", "O 0.668 -0.440 4.069", "O -1.511 2.355 -1.428", "H 0.024 -2.283 -0.643", "H 1.480 -0.146 -2.189", "H -1.677 -2.433 -4.110", "H 0.260 2.669 1.249", "H -3.750 2.032 1.427", "H -0.906 0.170 3.534", "H 1.605 -3.316 -1.585", "H 2.643 -4.377 -1.115", "H -0.757 -0.100 0.495", "H -1.675 2.995 -2.140", "H 1.640 -0.143 2.829", "H 2.793 -2.481 -0.217", "H 1.709 1.240 -0.421", "H 0.967 -0.006 4.886", "H 0.639 -1.388 4.278", "H 1.476 3.355 -0.717", "H 0.129 2.558 -0.872"], "the products' complex": ["O 0.761 -0.907 -4.502", "Si 0.855 -0.872 -2.876", "O 1.011 -2.359 -2.229", "O 2.119 0.066 -2.458", "O -0.551 -0.220 -2.379", "Si -1.886 0.388 -1.783", "F -2.908 0.621 -2.991", "F -2.633 -0.662 -0.841", "O -2.015 -0.099 2.506", "Si -2.016 1.521 2.612", "O -0.475 2.083 2.581", "O -2.771 2.261 1.343", "O -2.808 1.966 3.962", "O 3.132 -2.868 -0.591", "O 0.046 -0.854 0.975", "P 1.436 -0.444 1.342", "O 2.473 -1.582 1.469", "O 1.495 0.246 2.758", "O 2.045 0.568 0.290", "O 0.627 2.733 0.181", "O -0.642 -3.106 -0.355", "O -1.643 1.770 -1.001", "H 1.496 -1.269 -5.020", "H 0.315 -2.695 -1.580", "H 2.256 0.209 -1.497", "H -0.110 2.489 1.753", "H -3.740 2.247 1.295", "H -2.745 1.417 4.758", "H 3.948 -2.507 -0.972", "H 2.427 -2.702 -1.267", "H -1.297 -0.488 1.940", "H -2.160 1.996 -0.177", "H 0.797 0.951 2.862", "H 2.745 -2.106 0.605", "H 1.536 1.445 0.209", "H -1.578 -3.021 -0.591", "H -0.447 -2.318 0.210", "H 1.016 3.574 -0.107", "H -0.111 2.526 -0.435"]}, "run_times": ["search by a learned potential (OrbMol-v2) plus a model of solvation (39 atoms): 1,579 s on 32 vCPUs (Intel Xeon).", "convergence of saddles, with the descents to their ends, by B3LYP-D4 in C-PCM water, in PySCF, 6 runs (39 atoms): 1,220 to 2,404 s each on 32 vCPUs (AMD EPYC, Intel Xeon).", "relaxation of the lowest candidates by B3LYP-D4 in C-PCM water, in PySCF, 7 runs (39 atoms): 197 to 2,417 s each on 32 vCPUs (AMD EPYC, Intel Xeon).", "vibrations by B3LYP-D4 in C-PCM water, in PySCF, 20 runs (39 atoms): 1,369 to 3,261 s each on 32 vCPUs (AMD EPYC, Intel Xeon).", "def2-TZVPD single points in PySCF, in four functionals in SMD water, and in ωB97M-V also in C-PCM and a vacuum, 12 runs (39 atoms): 1,325 to 2,079 s each on 16 vCPUs (AMD EPYC, Intel Xeon).", "search by a learned potential (OrbMol-v2) plus a model of solvation, 4 runs (13 to 20 atoms): 153 to 636 s each on 16 vCPUs (AMD EPYC, Intel Xeon).", "relaxation of the lowest candidates by B3LYP-D4 in C-PCM water, in PySCF, 3 runs (19 to 20 atoms): 146 to 353 s each on 8 vCPUs (AMD EPYC, Intel Xeon).", "vibrations by B3LYP-D4 in C-PCM water, in PySCF, 4 runs (13 to 20 atoms): 144 to 598 s each on 16 vCPUs (AMD EPYC, Intel Xeon).", "def2-TZVPD single points in PySCF, in four functionals in SMD water, and in ωB97M-V also in C-PCM and a vacuum, 6 runs (3 to 20 atoms): 18 to 899 s each on 4 vCPUs (AMD EPYC, Intel Xeon).", "search by a learned potential (OrbMol-v2) plus a model of solvation, 2 runs (3 to 9 atoms): 10 to 208 s each on 4 vCPUs (AMD EPYC).", "relaxation of the lowest candidates by B3LYP-D4 in C-PCM water, in PySCF, 3 runs (3 to 13 atoms): 17 to 459 s each on 4 vCPUs (AMD EPYC).", "vibrations by B3LYP-D4 in C-PCM water, in PySCF, 2 runs (3 to 9 atoms): 7 to 62 s each on 4 vCPUs (AMD EPYC)."]}